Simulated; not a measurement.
{"formula": "Ni3Si", "space_group": "Pm-3m", "property": "Raman spectrum", "method": {"name": "harmonic modes at Γ, from force constants by perturbation theory in r²SCAN", "program": "The DFT code, with our own scripts for the modes and their symmetries", "known_error": "In our tests on 8 metals, half of 23 measured Raman lines were met within 2.1%, but three were 13 to 15% off."}, "notes": ["The k-points can move a metal's low modes far: in our tests a denser mesh raised one by half in one metal, and made a large imaginary one real in another."], "caution": "The crystal's structure or ground state is in some doubt; see the notes after the results.", "structure": {"cell": {"a": 3.464}, "sites": [["Ni", "3c", 0, 0.5, 0.5], ["Si", "1a", 0, 0, 0]], "relaxed_in": "r²SCAN", "starting_structure": "a calculated one from the Materials Project"}, "values": {"lines_allowed_by_symmetry": 0, "strongest_line_cm-1": null, "strongest_line_percent_of_area": null, "strongest_line_efficiency_1e-9_per_cm_per_sr": 0, "total_efficiency_1e-9_per_cm_per_sr": 0, "lines": [], "optical_modes_by_where_symmetry_allows_them": {"infrared": "2T1u", "neither Raman nor infrared": "T2u"}}, "ground_state": {"method": "r²SCAN", "program": "dft", "energy_above_hull_meV_per_atom": 0, "magnetic_order": "none"}, "notes_on_the_results": {"notes": ["There is no first-order Raman line. Weaker scattering by pairs of phonons isn't calculated.", "A separate calculation of its harmonic spectrum, by frozen waves, found no imaginary mode at its own wavevectors.", "The remaining notes are on the crystal's structure and ground state.", "Learned potentials relaxed some other structures of this formula and put them higher, and DFT didn't calculate them, so one may still be lower."]}, "run_times": {"this_property": ["r²SCAN DFPT Γ-point phonons with their ground state (4 atoms, 5,324 k-points): 3.6 min on 16 vCPUs (Intel Xeon)."]}}